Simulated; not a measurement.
{"formula": "BaZr(BO3)2", "space_group": "R-3", "property": "doping limits", "method": {"name": "r²SCAN supercells of the charged native defects, at one k-point, corrected for their size, and set against HSE06's band edges", "program": "VASP 6.6.1, with our DFT code for the band edges and the permittivity, and pydefect 0.10.1 for the correction", "known_error": "Where two crystals' limits differed by 0.75 eV or more, the one with the lower value had reached the higher measured carrier density in 26 of 26 p-type pairs, mostly against three oxides, and 36 of 47 n-type ones, and in wide gaps the limits can be too hopeful by 0.7 eV or more."}, "notes": ["The limits are from vacancies of Ba, Zr, B and O; the vacancy of a whole BO₃ ion; interstitial Ba, Zr, B and O; the antisites O on Ba, O on Zr, O on B, Ba on O, Zr on O, Zr on Ba, Zr on B, B on O, Ba on Zr and B on Zr. Net charges are in brackets, with any spin. With its electrons paired, each is taken at its usual charges, or, if it has none, at growing charges of both signs, up to one that is too great for it, and beyond 4 only as far as its ions' full charges lead. Unpaired electrons are tried where one of those states has a level for them. A listed state needn't be the defect's stable one anywhere in the gap, and at a high charge may include carriers that the host traps beside it. No molecular ion was calculated as an interstitial. The supercell has 60 atoms, and its images lie 9.7 Å apart. There, at one mean-value k-point, away from Γ, VASP relaxed 97 defect structures with PBEsol, and then, with r²SCAN, each defect's best at each charge that it held. A relaxation stops, often at its first step in the second functional, once it is predicted to gain under 4 meV more in the first or 8 meV in the second, and that gain is counted. One that runs out of steps may have up to 50 meV left. The size correction (after Kumagai and Oba) uses a static permittivity of 13.1 to 14.2 by axis.", "A limit is the Fermi level at which the first of these native defects costs nothing, and says nothing of whether a dopant dissolves or is shallow.", "Aligned by the mean electrostatic potential, HSE06's valence-band top lies 0.81 eV below r²SCAN's, and its conduction-band bottom 0.36 eV above r²SCAN's, whose gap is 4.88 eV with the supercell's settings. HSE06 can make a gap this wide too narrow, and both limits too hopeful. In our tests the limits were up to 0.7 eV too hopeful in main-group oxides and nitrides, and the gaps fell shortest in salts, while those of titanates and a tantalate were about right. The chemical potentials are bounded by the crystal's competing phases, calculated in our DFT code with r²SCAN at 0 K, and by O₂ at 1000 K and 1 bar, with free energies from CODATA and the NIST-JANAF tables. Any lower form of its own formula is ignored.", "The remaining notes are on the crystal's structure and ground state.", "The gap in r²SCAN is typically 20 to 30% too narrow, by our tests."], "caution": "Some of these results are doubtful; see the notes after them.", "structure": {"cell": {"a": 5.182, "c": 16.957}, "sites": [["Ba", "3a", 0, 0, 0], ["Zr", "3b", 0, 0, 0.5], ["B", "6c", 0, 0, 0.2384], ["O", "18f", 0.0345, 0.4619, 0.9066]], "relaxed_in": "r²SCAN", "starting_structure": "a calculated one from the Alexandria database"}, "values": {"host_band_gap_eV": 6.05, "p_type_limit_above_valence_band_eV": null, "n_type_limit_below_conduction_band_eV": 1.01, "growth_for_these_limits": "the best for each doping"}, "ground_state": {"method": "r²SCAN", "program": "our DFT code", "energy_above_hull_meV_per_atom": 0, "magnetic_order": "none"}, "notes_on_the_results": {"notes": ["p-type limit: not settled, since the whole cell rearranged around the BO₃ vacancy (3+), Ba on O (4+) and B on O (5+), which might pin first. The structures that did settle put it at 0.66 eV or more, counted from the valence-band top into the gap. With the Fermi level at that value, the O vacancy (2+) costs nothing. This is with chemical potentials, counted from the elements at 0 K, of −6.00 eV for Ba, −9.26 eV for Zr, −4.96 eV for B and −1.10 eV for O, in equilibrium with O₂ gas at 1000 K and 1 bar, solid BaB₂O₄ from our own calculations and solid Ba₂B₁₀O₁₇ from the Materials Project.", "In that growth, with the Fermi level at the valence-band top, the formation energies, in the order in which the donors would pin it, are −1.33 eV for the O vacancy (2+), −1.39 eV for interstitial B (3+), −0.92 eV for interstitial Zr (4+), −0.07 eV for Zr on Ba (2+), 0.06 eV for Zr on B (+), 0.67 eV for interstitial Ba (2+), 1.73 eV for interstitial Zr (3+, spin 1/2), 2.78 eV for B on O (3+), 3.18 eV for Ba on O (3+, spin 1/2), 2.79 eV for interstitial B (2+, spin 1/2), 2.03 eV for the O vacancy (+, spin 1/2), 6.21 eV for Zr on O (3+, spin 1/2), 5.69 eV for B on O (2+, spin 1/2), 5.91 eV for Ba on O (2+), 3.74 eV for Zr on Ba (+, spin 1/2), 7.66 eV for O on Zr (2+, spin 2), 4.04 eV for O on B (+), 9.96 eV for Zr on O (2+), 8.38 eV for O on Zr (+, spin 3/2), 8.60 eV for B on O (+), 10.54 eV for Ba on O (+, spin 1/2) and 14.19 eV for Zr on O (+, spin 1/2). For Zr on O (4+) and Zr on O (6+) there is only a rough estimate from PBEsol, by which each would pin the Fermi level later. Around the O vacancy (2+), its nearest B (at first 1.37 Å away) moves about 0.4 Å outwards.", "n-type limit: 1.01 eV, counted from the conduction-band bottom into the gap. With the Fermi level there, interstitial O (2−) costs nothing. This is in the growth that favours n-type doping most, with chemical potentials, counted from the elements at 0 K, of −2.19 eV for Ba, −2.59 eV for Zr, −0.30 eV for B and −4.40 eV for O, in equilibrium with solid ZrB₂ from the Materials Project, solid BaZrO₃ from the Materials Project and solid Ba₇Zr(BO₃)₆ (structure by analogy). The limit depends on how stable solid Ba₇Zr(BO₃)₆ really is, for which only a predicted structure was used.", "In that growth, with the Fermi level at the conduction-band bottom, the formation energies, in the order in which the acceptors would pin it, are −2.02 eV for interstitial O (2−), −1.57 eV for the Ba vacancy (2−), −1.36 eV for Ba on Zr (2−), −2.45 eV for O on Ba (4−), −1.83 eV for the B vacancy (3−), −2.24 eV for the Zr vacancy (4−), 0.11 eV for B on O (3−), 0.39 eV for O on Zr (5−, spin 1/2), 0.89 eV for O on Ba (3−, spin 1/2), 1.92 eV for the Zr vacancy (3−, spin 1/2), 1.33 eV for B on O (2−, spin 1/2), 3.34 eV for O on Zr (4−), 1.84 eV for the B vacancy (2−, spin 1/2), 2.80 eV for O on B (3−), 1.28 eV for B on Zr (−), 7.38 eV for Zr on O (4−), 2.04 eV for interstitial O (−, spin 1/2), 4.22 eV for O on Ba (2−), 6.66 eV for O on Zr (3−, spin 1/2), 7.13 eV for Zr on O (3−, spin 1/2), 3.01 eV for B on O (−), 6.37 eV for O on B (2−, spin 1/2), 7.74 eV for Zr on O (2−), 4.19 eV for Ba on Zr (−, spin 1/2), 10.39 eV for O on Zr (2−), 7.80 eV for Zr on O (−, spin 1/2), 8.63 eV for O on Ba (−, spin 1/2), 9.48 eV for O on B (−) and 14.82 eV for O on Zr (−, spin 1/2). Where a defect costs more at a greater charge, by these energies it never takes that charge with the Fermi level in the gap. For O on Zr (6−), a lower form of O on B (3−) and O on B (5−) there is only a rough estimate from PBEsol, by which each would pin the Fermi level later. Interstitial O (2−) has 1 B at 1.44 Å and 1 Zr at 2.08 Å.", "O on Ba (2+), O on Ba (+), O on Zr (4+), O on Zr (3+), O on B (3+) and O on B (2+) are left out, since each doesn't hold that charge here, and takes electrons from the valence band or from distant atoms. Ba on O (2−) is left out, since it doesn't hold that charge here, and gives electrons to the conduction band or to distant atoms. Whether a defect holds a charge was tested only in PBEsol or r²SCAN, so a state that is left out might be held with the Fermi level between r²SCAN's band edge and HSE06's. One of the runs for O on Ba (4−) gave no usable energy, so a cheaper form may have been missed. A hole or an electron in a wide orbital that is made of a band's own states is taken to move with that band's edge from r²SCAN to HSE06. The formation energies above include that change, which is 0.81 eV for Ba on Zr (−, spin 1/2).", "Another form of this crystal is 1 meV per atom lower, so this one may be unstable to a distortion that this supercell can't hold."]}, "run_times": {"this_property": ["Our DFT code, r²SCAN single point (10 atoms, 81 k-points): 5 s on 4 vCPUs (Intel Xeon).", "Our DFT code, HSE06 single point with band energies (10 atoms, 50 k-points, bands at 1 k-point): 13 s on 16 vCPUs (Intel Xeon).", "Our DFT code, r²SCAN single point with band energies (10 atoms, 196 k-points, bands at 4 k-points): 8 s on 4 vCPUs (Intel Xeon).", "Our DFT code, r²SCAN DFPT Γ-point phonons, permittivity and Born charges with their ground state (10 atoms, 81 k-points, further k-points of its own for the field's response): 11 s on 16 vCPUs (AMD EPYC).", "pydefect, finite-size charge corrections, 151 runs: 1 to 4 s each on 4 vCPUs, summing to 6.6 min.", "Its runs, timed or not, include those on the perfect crystal, and any on an element, but not those behind its hull of competing phases."]}}